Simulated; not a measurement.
{"step": "Ti(CH3)(Cp)* → Ti(Cp)* + CH3*", "abbreviations": {"Cp": "cyclopentadienyl, C5H5"}, "face": "C49-TiSi₂(021)", "about": "Part of a network of reactions for the thermal atomic layer deposition of TiSi2 on itself. The slab was cut from the crystal at rev-vdW-DF2's lattice (a = 3.537, b = 13.585, c = 3.572 Å), and is 8.6 Å thick, with its lowest 56% of atoms held and Si outermost. In rev-vdW-DF2 it had the lowest surface energy, by only 0.1%, of 34 endings of 9 low-index faces that aren't polar, each in its smallest cell, at chemical potentials midway between those of the film's equilibria with its two neighbouring solids. In rev-vdW-DF2's tests of this slab with Cl, CO and an adatom, a finer k-mesh than the energies' moved an energy of adsorption by up to 0.010 eV (0.7%), a wider cell (where the site was the same) by 0.01 eV (0.8%), and more held layers by 0.04 eV (3.3%), where the percentages are of those energies' mean size. By rev-vdW-DF2's static energies this ending would take up more Si even at the film's Si-poor limit, so a lone fragment here binds to a face that would probably be partly covered. The solid TiSi2 of a cycle's reactions is the usual form, against which this one's static energy is -0.015 eV an atom in rev-vdW-DF2. The film is taken to be this form of the crystal, though it may grow in another, or be amorphous.", "method": "Plane-wave PAW DFT in our DFT code. rev-vdW-DF2 made the structures and vibrations, from starts that learned potentials proposed, and r²SCAN+rVV10, optB88-vdW and RPBE are single points on those structures. optB88-vdW is close kin to rev-vdW-DF2, so their agreement shows little, and RPBE has no dispersion, so it binds large fragments too weakly. A star marks what is adsorbed. Each fragment is alone in its cell on a clean face, where a film that grows is crowded and rough. Energies are electronic, with no zero-point energy unless they say so. The slab is Ti30Si60, with its lowest 50 atoms held, in a cell of 1.36 nm² by 25 Å, with a dipole correction. Its k-mesh is 2×2 shifted for structures and 3×3 for energies, which are extrapolated from a Gaussian smearing of 0.2 eV. Each energy had a search for lower electronic states. rev-vdW-DF2's also tested for a magnet, and the other methods have spin only where it found one. Wavenumbers are with the slab held still, so by the reduced mass the stretch of a bond to one of its atoms is too low, by up to about half where that atom is much the lighter. Reactants and products are each at their lowest found, and apart, from runs that aren't among those timed here. Atoms count as bonded within 1.22 times the sum of their covalent radii plus 0.1 Å, and hollows of different stacking aren't told apart.", "search": "The learned potential PET-MAD began 18 scans and 40 guesses with the bonds half made, and refined the lowest, which it also tried at 24 other places. Another learned potential climbed from 32 copies of the lowest tops. DFT tried 3 of the lowest paths, and a lower one may exist. Moves between sites and conformers are taken to be faster than the step. One calculator jumped between all these structures, which is the likely cause of any warning on its trajectory's energy.", "known_errors": ["Against 15 barriers of small molecules on Ru, Rh, Ir and NiAl, derived from measurements (three are those of functionals that match molecular beams, one of them RPBE), the mean absolute error was 0.41 eV (46% of the mean size) in rev-vdW-DF2, 0.50 (55%) in r²SCAN+rVV10, 0.35 (39%) in optB88-vdW and 0.16 (18%) in RPBE. On average rev-vdW-DF2 put the 7 from the gas 0.56 eV (77%) too low, the 5 splittings on the surface 0.29 eV (31%) too low and the 3 recombinations 0.28 eV (22%) too high. In rev-vdW-DF2, 29 differences between them of over 0.2 eV (0.87 on average) were 58% off, and 86% had the right sign. So rev-vdW-DF2 missed our pass mark (0.2 eV and 25%, with differences under 50% off and 85% right in sign). RPBE met it. Trends between faces are barely tested. No measured case had a halogen, a precursor or a large ligand, or was on Mo or a silicide.", "In all 26 whole reactions that were checked against tabulated enthalpies (of metal halides, carbonyls and RuO₄), all four methods put the way from the gaseous precursor to the film too far uphill, by a mean 1.6 to 1.9 eV a molecule (47% to 57% of the mean size). Their spread doesn't show this error, and how it's shared among the steps is unknown.", "A random 162 steps were searched again on PET-MAD alone, about three times as hard and from another seed. In rev-vdW-DF2 its top was over 0.1 eV lower (about 14% of a typical barrier) in 24, and that much higher in 11. Only 10 of the lower ones were converged saddles that lead to the products, and those were at most 0.5 eV lower.", "As a test of the program alone, VASP made r²SCAN+rVV10 single points on the same structures for 1099 steps of smaller fragments without spin. Its barriers differed from our DFT code's by a mean 0.004 eV (0.6% of their mean size), and by at most 0.03."], "outcome": "The top is a saddle that was converged on DFT's forces, with a negative curvature along its mode. DFT relaxations from its two sides gave the structures before and after it. Those could stop at 0.05 eV/Å, so either may be a shelf and no true minimum.", "top_above_the_reactants_eV": {"rev-vdW-DF2": 0.31, "r²SCAN+rVV10": 0.33, "optB88-vdW": 0.32, "RPBE": 0.25, "range": "0.08 eV, 26% of their mean size (0.02 eV without RPBE)"}, "reaction_energy_eV": {"rev-vdW-DF2": -1.25, "r²SCAN+rVV10": -1.3, "optB88-vdW": -1.23, "RPBE": -1.33, "range": "0.10 eV, 8% of their mean size (0.07 eV without RPBE)", "signs": "agree"}, "rates": {"about": "By transition-state theory, at kT/h over the highest in free energy of the top and the two sides, with no tunnelling, diffusion or count of equivalent paths. Where two fragments meet, a constant is per site, and is to be multiplied by both coverages. The adsorbate's atoms vibrate harmonically on a rigid slab, with imaginary modes and those under 50 cm⁻¹ raised to that, which understates the entropy of what is loosely bound.", "°C": [200, 300, 400], "forward": {"rev-vdW-DF2_zero_point_change_to_the_top_eV": -0.03, "rev-vdW-DF2_prefactor_over_the_top_at_300_°C_per_s": "4.2e+12", "log10_rate_constant_per_s": {"rev-vdW-DF2": [9.6, 10.1, 10.5], "r²SCAN+rVV10": [9.4, 10.0, 10.4], "optB88-vdW": [9.5, 10.1, 10.5], "RPBE": [10.3, 10.7, 11.0], "range": [0.9, 0.7, 0.6], "range_without_RPBE": [0.2, 0.1, 0.1]}}, "backward": {"rev-vdW-DF2_zero_point_change_to_the_top_eV": -0.03, "rev-vdW-DF2_prefactor_over_the_top_at_300_°C_per_s": "2.3e+12", "log10_rate_constant_per_s": {"rev-vdW-DF2": [-4.0, -1.1, 0.9], "r²SCAN+rVV10": [-4.8, -1.8, 0.4], "optB88-vdW": [-3.9, -1.0, 1.0], "RPBE": [-4.2, -1.3, 0.8], "range": [0.9, 0.8, 0.6], "range_without_RPBE": [0.9, 0.8, 0.6]}}}, "in_rev-vdW-DF2": {"apart": {"Ti(CH3)(Cp)*": "Ti to 4 Si and 2 Ti; C to 1 Si", "Ti(Cp)*": "Ti to 4 Si and 2 Ti", "CH3*": "C to 1 Si; H to 1 Ti"}, "along_the_path": {"before": {"eV_against_the_top_on_the_structures_mesh": -0.18, "parting_Ti1–C2_Å": 2.45, "bonded": "Ti to 3 Si and 3 Ti; C to 1 Si"}, "top": {"eV_against_the_top_on_the_structures_mesh": 0.0, "parting_Ti1–C2_Å": 2.79, "bonded": "Ti to 3 Si and 2 Ti; C to 1 Si"}, "after": {"eV_against_the_top_on_the_structures_mesh": -1.16, "parting_Ti1–C2_Å": 4.02, "bonded": "Ti to 4 Si and 2 Ti; C to 1 Si"}}, "at_the_top": {"bonds_to_the_slab_Å": {"Ti1–Si(s)": [2.48, 2.49, 2.85], "Ti1–Ti(s)": [3.27, 3.31], "C2–Si(s)": [1.9]}, "own_bonds_Å": {"Ti1–C6": 2.35, "Ti1–C8": 2.34, "C6–C8": 1.43, "Ti1–C10": 2.38, "C8–C10": 1.42, "Ti1–C12": 2.4, "C10–C12": 1.42, "Ti1–C14": 2.38, "C6–C14": 1.42, "C12–C14": 1.42}, "bader_charge_e": 0.11, "bader_charges_e": {"Ti1": 1.27, "C2": -0.72, "C6": -0.15, "C8": -0.16, "C10": -0.13, "C12": -0.14, "C14": -0.13}, "work_function_eV": {"clean": 4.95, "with_it": 4.22}, "d_band_centre_of_the_bonded_atoms_when_clean_eV": 1.01, "largest_move_of_a_slab_atom_Å": 0.19, "wavenumbers_cm-1": "122i 59 71 80 108 132 178 214 305 329 350 364 544 589 591 669 747 789 797 806 824 827 883 890 997 1006 1049 1052 1118 1178 1246 1345 1353 1361 1393 1419 1421 2551 2897 2962 3127 3129 3140 3142 3150", "structure_Å": "Ti1 0.00 0.00 1.03; C2 2.04 1.80 1.61; H3 2.06 0.68 1.43; H4 1.06 2.09 2.03; H5 2.82 1.92 2.39; C6 0.50 -0.37 3.29; H7 1.49 -0.16 3.68; C8 -0.59 0.55 3.23; H9 -0.59 1.58 3.56; C10 -1.71 -0.14 2.68; H11 -2.70 0.27 2.53; C12 -1.31 -1.47 2.40; H13 -1.93 -2.25 1.98; C14 0.06 -1.62 2.78; H15 0.65 -2.53 2.70; Si(s) -0.02 -0.01 -1.82; Ti(s) -0.19 2.52 -1.11; Ti(s) 2.50 0.20 -1.07; Si(s) -2.00 0.60 -0.34; Si(s) 0.85 -1.91 -0.30; Si(s) 2.36 2.76 0.00"}}, "run_times": ["a search for a fragment's poses with the learned potential PET-MAD (105 atoms): 766 s on 16 vCPUs (AMD EPYC).", "a search for a step's saddles with the learned potential PET-MAD (105 atoms): 1,223 s on 16 vCPUs (AMD EPYC).", "rev-vdW-DF2 search for a saddle and its ends in our DFT code, with the learned potential PET-MAD choosing the steps, 2 runs (105 atoms): 521 to 2,887 s each on 16 vCPUs (AMD EPYC).", "rev-vdW-DF2 relaxation of a slab in our DFT code (90 atoms): 52 s on 16 vCPUs (Intel Xeon).", "rev-vdW-DF2 single point on a slab in our DFT code, with a search for lower electronic states, 3 runs (90 to 105 atoms): 31 to 291 s each on 16 vCPUs (AMD EPYC, Intel Xeon).", "r²SCAN+rVV10 single point on a slab in our DFT code, with a search for lower electronic states, 2 runs (90 to 105 atoms): 119 to 542 s each on 16 vCPUs (AMD EPYC, Intel Xeon).", "optB88-vdW single point on a slab in our DFT code, with a search for lower electronic states, 2 runs (90 to 105 atoms): 33 to 152 s each on 16 vCPUs (AMD EPYC, Intel Xeon).", "RPBE single point on a slab in our DFT code, with a search for lower electronic states, 2 runs (90 to 105 atoms): 44 to 180 s each on 16 vCPUs (AMD EPYC, Intel Xeon).", "searches for saddles and their ends with a learned potential, and not DFT (105 atoms): 36 s on one shared H100.", "rev-vdW-DF2 force constants of an adsorbate by finite differences in our DFT code, 3 runs (105 atoms): 419 to 837 s each on 16 vCPUs (AMD EPYC, Intel Xeon)."]}